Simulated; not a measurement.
{"formula": "Na2CrTi2S6", "space_group": "C2/m", "property": "band gap", "method": {"name": "HSE06, without phonons or spin–orbit coupling", "program": "dft", "known_error": "In our tests on 44 magnetic insulators of 3d metals, HSE06 missed the measured gap, mostly an edge of absorption, by 0.7 eV on average, and was usually too wide."}, "notes": ["The least direct gap is taken within one spin.", "HSE06's band edges were sought on its k-mesh, at points where the ground state's bands lie at or near their edges, and where its own levels pointed to a narrower gap. So a place that symmetry doesn't fix is usually taken from those bands, and is only rough.", "HSE06 can open a false gap in a magnetic chalcogenide, pnictide or intermetallic compound of V, Cr, Fe, Co or Ni that is really a metal, or make a real gap far too wide: in one of our tests three times the measured one.", "Coordinates of k are in the reciprocal axes of the conventional cell.", "The remaining notes are on the crystal's structure and ground state.", "r²SCAN can choose the wrong magnetic order, or give one to a crystal that really has none."], "caution": "The crystal's structure or ground state is in some doubt; see the notes after the results.", "values": {"band_gap_eV": 1.17, "gap_type": "between opposite spins", "valence_top_at": "near k = (0.2, 0.42, 0.3)", "conduction_bottom_at": "zone-boundary point k = (0.5, 0.5, −0.5)", "least_direct_gap_eV": 1.39, "least_direct_gap_at": "near k = (0.17, 0.5, 0.33)"}, "structure": {"cell": {"a": 6.067, "b": 10.551, "c": 6.993, "beta": 106.03}, "sites": [["Na", "4g", 0, 0.1722, 0], ["Cr", "2c", 0, 0, 0.5], ["Ti", "4h", 0, 0.3447, 0.5], ["S", "4i", 0.2568, 0, 0.286], ["S", "8j", 0.2285, 0.1653, 0.6998]], "relaxed_in": "r²SCAN", "starting_structure": "a calculated one from the Alexandria database"}, "ground_state": {"method": "r²SCAN", "program": "dft", "energy_above_hull_meV_per_atom": 8, "band_gap_eV": 0.29, "magnetic_order": "ferromagnetic"}, "notes_on_the_results": {"notes": ["The valence top is in the majority spin, and the conduction bottom in the other.", "The remaining notes are on the crystal's structure and ground state.", "Calculated moments can open a gap as narrow as this crystal's in one that is really a metal, as r²SCAN's do in TaSe₂, though a real gap may also be wider."]}, "run_times": {"this_property": ["HSE06 single point with band energies (11 atoms, 36 k-points, bands at 5 k-points, spin-polarised): 16 s on 16 vCPUs (AMD EPYC)."]}}